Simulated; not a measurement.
{"formula": "Li2OsO4", "space_group": "P-1", "property": "band gap", "method": {"name": "HSE06, without phonons or spin–orbit coupling", "program": "dft", "known_error": "In our one test on a magnet of a 4d or 5d metal HSE06's gap was about 2 eV wider than the measured one, and in 44 magnetic insulators of 3d metals it missed by 0.7 eV on average."}, "notes": ["Whether the gap is direct is judged in the zone of the magnetic cell, which is twice as large as the crystal's primitive cell and folds its bands.", "Spin–orbit coupling, which is left out, may change this gap.", "An atomic sphere holds only a third to three quarters of a 4d or 5d ion's spin.", "The remaining notes are on the crystal's structure and ground state.", "The magnetic orders were compared without spin–orbit coupling, which is strong on Os, and can change which is lowest.", "r²SCAN can choose the wrong magnetic order, or give one to a crystal that really has none."], "structure": {"cell": {"a": 5.203, "b": 5.383, "c": 5.765, "alpha": 114.76, "beta": 90.44, "gamma": 92.41}, "sites": [["Li", "2i", 0.1969, 0.0898, 0.1764], ["Li", "2i", 0.2878, 0.8381, 0.5069], ["Os", "2i", 0.2452, 0.4749, 0.8401], ["O", "2i", 0.0814, 0.7173, 0.1987], ["O", "2i", 0.1525, 0.7626, 0.7802], ["O", "2i", 0.3448, 0.2238, 0.5341], ["O", "2i", 0.4053, 0.3257, 0.0492]], "relaxed_in": "r²SCAN", "starting_structure": "a calculated one, made by putting other elements into a structure from the Materials Project or the Crystallography Open Database and relaxing it with the learned potential PET-OMat"}, "values": {"band_gap_eV": 1.91, "gap_type": "indirect", "least_direct_gap_eV": 1.96, "band_gap_with_spin_orbit_eV": null, "sizes_of_the_largest_moments_within_atomic_spheres_μB": {"Os": 0.76, "O": 0.17}}, "ground_state": {"method": "r²SCAN", "program": "dft", "energy_above_hull_meV_per_atom": 8, "band_gap_eV": 0.71, "band_gap_with_spin_orbit_eV": 0.65, "magnetic_order": "antiferromagnetic"}, "notes_on_the_results": {"notes": ["HSE06 with spin–orbit coupling isn't set up here for magnets. The change that the coupling makes in r²SCAN would leave a gap of 1.85 eV, but what it does to this partly filled shell there needn't hold in HSE06.", "The remaining notes are on the crystal's structure and ground state.", "The crystal's relaxation began in space group C2/c with 14 atoms in the primitive cell, and didn't keep that symmetry."]}, "run_times": {"this_property": ["HSE06 single point with band energies (28 atoms, 32 k-points, bands at 7 k-points, spin-polarised): 80 s on 16 vCPUs (AMD EPYC)."]}}